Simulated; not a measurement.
{"formula": "ZrSnF6", "space_group": "P2/c", "property": "surface energy and band edges", "of": {"face": "(0 1 0)", "termination": "Sn, with 2 F at 0.84 Å beneath it as cut"}, "method": {"name": "r²SCAN+rVV10 on a slab, with HSE06 for the band edges that are marked so", "program": "dft", "known_error": "In our tests on ten faces, ionisation energies were on average 0.4 eV off in HSE06 and 0.8 in r²SCAN, and up to 1.1 and 1.7 too low (MgO), and seven faces' affinities 0.3 and 0.4 eV off on average, and up to 0.9 and 1.2; the surface energy is untested."}, "notes": ["Layers, chains or molecules can stay where the learned potential left them, with forces under the limit, so the outer atoms' moves are unsure.", "The cut breaks only long contacts, 19.1 Sn–F (2.82 to 2.85 Å) per nm², for the two new faces together.", "The slab is bare and stoichiometric. A learned potential (PET-OMat) chose its cut and starting positions, from which r²SCAN+rVV10 relaxed it, with its middle held. A reconstruction may have been missed.", "The values leave out spin–orbit coupling.", "The remaining notes are on the crystal's structure and ground state.", "The gap of a halide in r²SCAN+rVV10 is typically 25 to 35% too narrow, by our tests."], "caution": "The crystal's structure or ground state is in some doubt; see the notes after the results.", "structure": {"cell": {"a": 6.614, "b": 5.128, "c": 7.319, "beta": 120.01}, "sites": [["Zr", "2e", 0, 0.02, 0.25], ["Sn", "2f", 0.5, 0.5294, 0.25], ["F", "4g", 0.1074, 0.1955, 0.0262], ["F", "4g", 0.2351, 0.3075, 0.4157], ["F", "4g", 0.3083, 0.1689, 0.8099]], "relaxed_in": "r²SCAN+rVV10", "starting_structure": "a measured one from the Crystallography Open Database", "slab": {"atoms": 48, "thickness_A": 15.4, "surface_cell": {"a": 6.61, "b": 6.99, "gamma": 65.0}}}, "values": {"surface_energy_J_per_m2": 0.23, "ionisation_energy_eV": 6.32, "electron_affinity_eV": 2.07, "ionisation_energy_hse06_eV": 6.73, "electron_affinity_hse06_eV": 1.7, "gap_at_face_eV": 4.25, "tensile_surface_stress_averaged_over_directions_N_per_m": 0.7, "outer_atoms_move_out_from_slab_middle_A": {"Sn": -0.14}}, "ground_state": {"method": "r²SCAN+rVV10", "program": "dft", "energy_above_hull_meV_per_atom": 0, "magnetic_order": "none"}, "notes_on_the_results": {"notes": ["The remaining notes are on the crystal's structure and ground state.", "Only estimates put some other structures of this formula higher, so one may still be lower. They rest partly on a stored DFT result in the DFT code's r²SCAN, shifted by a fit to the scale of the DFT code's r²SCAN+rVV10, and partly on a structure that a learned potential relaxed, and DFT didn't."]}, "run_times": {"this_property": ["The learned potential PET-OMat, first guess at the structure, which DFT may not use (16 atoms): 13 s on 4 vCPUs (AMD EPYC).", "The learned potential PET-OMat, screening and relaxations of candidate slabs, 3 runs (at most 128 atoms): from 97 s (1 face) to 12 min (15 faces) on 16 vCPUs, summing to 16 min.", "r²SCAN+rVV10 relaxation in a fixed cell (32 atoms, 9 k-points, cell with vacuum, 7 steps): 71 s on 4 vCPUs (Intel Xeon Platinum 8375C).", "r²SCAN+rVV10 relaxation in a fixed cell, 7 runs (cell with vacuum): from 22 s (48 atoms, 9 k-points, 6 steps) to 56 s (80 atoms, 6 k-points, 9 steps) on 16 vCPUs (AMD EPYC), summing to 4.4 min.", "r²SCAN+rVV10 single point, 11 runs (cell with vacuum): from 10 s (32 atoms, 6 k-points) to 50 s (80 atoms, 12 k-points) on 16 vCPUs (AMD EPYC), summing to 4.0 min.", "r²SCAN+rVV10 single point, 4 runs: from 8 s (16 atoms, 60 k-points) to 40 s (32 atoms, 4 k-points, cell with vacuum) on 4 vCPUs (AMD EPYC), summing to 73 s.", "r²SCAN+rVV10 single point with band energies, 4 runs (cell with vacuum): from 28 s (48 atoms, 12 k-points, bands at 20 k-points) to 77 s (80 atoms, 12 k-points, bands at 20 k-points) on 16 vCPUs (AMD EPYC), summing to 3.6 min.", "r²SCAN+rVV10 single point with band energies, 2 runs (16 atoms, bands at 1 k-point): 9 s (30 k-points) and 10 s (36 k-points) on 4 vCPUs (AMD EPYC).", "HSE06 single point with band energies (16 atoms, 30 k-points, bands at 2 k-points): 18 s on 16 vCPUs (AMD EPYC).", "HSE06 single point, 4 runs (cell with vacuum): from 2.9 min (32 atoms, 4 k-points) to 12 min (48 atoms, 4 k-points) on 16 vCPUs (AMD EPYC), summing to 27 min.", "Together these used 15 vCPU-hours.", "These runs were for 4 cuts of its faces together."]}}